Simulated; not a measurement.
{"formula": "BaMnV2O8", "space_group": "P-3", "property": "relaxed structure and formation energy", "method": {"name": "r²SCAN+U (U = 1.7 eV on Mn and 1 eV on V)", "program": "dft", "known_error": "On oxides and halides with a U in our tests, it missed measured formation enthalpies by 0.03 eV per atom and volumes by 1% on average. Its competing phases and elements may have used any of our builds. Put on one zero, their energies agreed within 0.13 meV per atom in nine of ten, but about one magnetic run in fifty ended in another state."}, "notes": ["A learned potential took the relaxation's first steps, and DFT finished it. No distortion of lower symmetry was looked for, except any that an order of spins or orbitals brings, so the crystal may be unstable against one.", "The hull is built from a list of measured and predicted phases of these elements, in the same method. Most of those were relaxed by a learned potential and then loosely by DFT, which in a few left the potential's cell as it was.", "The energies of the metals with a U, and of O₂, F₂ and Cl₂, each have a shift that is fitted to measured formation enthalpies.", "A label such as O1 counts that element's sites, in the structure's order.", "The formation energy is relative to bcc Ba, Mn's fitted energy, V's fitted energy and O₂'s fitted energy.", "Our list of phases has no other structure of this formula, so none was compared.", "In our tests on oxides, the gap in r²SCAN with a U missed measured ones by 0.5 eV on average, and was about as often too wide as too narrow.", "r²SCAN+U can choose the wrong magnetic order, or give one to a crystal that really has none."], "caution": "Some of these results are doubtful; see the notes after them.", "structure": {"cell": {"a": 5.183, "c": 7.239}, "sites": [["Ba", "1a", 0, 0, 0], ["Mn", "1b", 0, 0, 0.5], ["V", "2d", "1/3", "2/3", 0.2813], ["O", "2d", "1/3", "2/3", 0.0528], ["O", "6g", 0.0571, 0.3134, 0.344]], "relaxed_in": "r²SCAN+U (U = 1.7 eV on Mn and 1 eV on V)", "before_relaxation": {"source": "a calculated one from the Alexandria database", "space_group": "P-3", "cell": {"a": 5.312, "c": 7.352}, "sites": [["Ba", "1a", 0, 0, 0], ["Mn", "1b", 0, 0, 0.5], ["V", "2d", "1/3", "2/3", 0.2809], ["O", "2d", "1/3", "2/3", 0.0513], ["O", "6g", 0.0644, 0.3128, 0.3427]]}}, "values": {"formation_energy_eV_per_atom": -2.49, "energy_above_hull_meV_per_atom": 5, "band_gap_eV": 2.59, "gap_is_direct": false, "least_direct_gap_eV": 2.65, "density_g_per_cm3": 4.16, "volume_Å3_per_atom": 14.04, "magnetic_order": "ferromagnetic", "kind_of_order_is_decided_in_this_method": false, "net_moment_μB_per_formula_unit": 3.0, "dimensions_of_bonding": 3, "is_polar": false, "nearest_neighbours_Å": {"V–O": 1.65, "Mn–O": 1.88, "Ba–O": 2.91}, "neighbours": {"Ba": "12 O (6 at 2.91 and 6 at 3.02 Å) [distorted BaO₁₂ cuboctahedron]", "Mn": "6 O at 1.88 Å [MnO₆ octahedron]", "V": "4 O (1 at 1.65 and 3 at 1.73 Å) [VO₄ tetrahedron, angles 105 to 113°]", "O1": "1 V at 1.65 Å and 3 Ba at 3.02 Å", "O2": "1 V at 1.73 Å, 1 Mn at 1.88 Å (V–O–Mn 140°) and 1 Ba at 2.91 Å"}, "shortest_distances_of_other_pairs_Å": {"Mn–V": 3.39, "Ba–Mn": 3.62, "Ba–V": 3.62}, "lowest_mixture_of_other_formulas": [{"formula": "BaV2O6", "space_group": "C222", "share_of_atoms": 0.75, "formation_energy_eV_per_atom": -2.714, "structure_is_from": "the Materials Project"}, {"formula": "MnO2", "space_group": "P4_2/mnm", "share_of_atoms": 0.25, "formation_energy_eV_per_atom": -1.836, "structure_is_from": "the Materials Project"}], "energy_above_that_mixture_meV_per_atom": 5}, "notes_on_the_results": {"notes": ["Through its 12 O, Ba shares faces with 2 Mn, and edges with 6 Ba and 6 V. Through its 6 O, Mn shares faces with 2 Ba, and corners with 6 V. Through its 4 O, V shares edges with 3 Ba, and corners with 3 Mn.", "The magnetic order is undecided, since the lowest states are too close to rank with confidence.", "Occupations of the d shells' natural orbitals, out of 1 for each spin, with U = 1.7 eV on Mn and 1 eV on V: Mn, majority 0.99 × 3, 0.46 × 2 and minority 0.32 × 2, 0.14, 0.12 × 2; V, majority 0.36, 0.35 × 2, 0.30 × 2 and minority 0.36, 0.34 × 2, 0.28 × 2.", "The band gap runs from the top of the valence bands at M in the minority spin to the bottom of the conduction bands at a point near k = (0.3, −0.13, 0.26) in the other. The least direct gap within one spin lies at a point near k = (0.43, −0.26, 0.14). Here k is in the reciprocal axes of the conventional cell."]}, "run_times": {"relaxation_and_ground_state": ["The learned potential PET-OMat, first guess at the structure, which DFT may not use (12 atoms): 10 s on 4 vCPUs (AMD EPYC).", "r²SCAN+U single point, 4 runs (spin-polarised): from 10 s (12 atoms, 72 k-points, light settings) to 19 s (24 atoms, 36 k-points, light settings) on 4 vCPUs (AMD EPYC), summing to 59 s.", "r²SCAN+U single point, 7 runs (spin-polarised): from 10 s (12 atoms, 245 k-points) to 80 s (48 atoms, 72 k-points) on 16 vCPUs (AMD EPYC), summing to 2.9 min.", "r²SCAN+U relaxation (12 atoms, 72 k-points, spin-polarised, 8 steps): 11 s on 16 vCPUs (AMD EPYC).", "r²SCAN+U single point (12 atoms, 72 k-points, light settings): 10 s on 4 vCPUs (AMD EPYC).", "r²SCAN+U single point with band energies, 3 runs (12 atoms, 288 k-points, spin-polarised): from 10 s (bands at 42 k-points) to 16 s (bands at 70 k-points) on 16 vCPUs (AMD EPYC), summing to 41 s.", "Together these used 66 vCPU-minutes."]}}